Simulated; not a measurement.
{"formula": "SrGaAlSe4", "space_group": "P4/nbm", "property": "electronic permittivity and Born charges", "method": {"name": "HSE06 perturbation theory, with the ions held, on the structure from r²SCAN+rVV10", "program": "dft", "known_error": "In our tests of HSE06 on 19 crystals without moments, the electronic permittivity was typically 2% from the measured one, and at worst 35% too low."}, "notes": ["The indices and the reflectance, at normal incidence, hold well below the gap and above the vibrations, and the polarisability is by Clausius and Mossotti's relation. A single permittivity is a mean over directions, and the single index and the reflectance follow from the mean electronic permittivity. The principal indices are listed lowest first, and the birefringence is their spread.", "Tensors have x along a and y in the plane of a and b, and a Born tensor is that of the atom at its site's listed position, with a row for each direction of the field.", "The structure's stability wasn't tested in HSE06.", "The remaining notes are on the crystal's structure and ground state.", "The gap in r²SCAN+rVV10 is typically 20 to 30% too narrow, by our tests."], "structure": {"origin_choice": 2, "cell": {"a": 7.733, "c": 6.201}, "sites": [["Sr", "2a", 0.25, 0.25, 0], ["Ga", "2d", 0.75, 0.25, 0.5], ["Al", "2c", 0.75, 0.25, 0], ["Se", "8m", 0.0814, 0.9186, 0.2468]], "relaxed_in": "r²SCAN+rVV10", "starting_structure": "a calculated one, made by putting other elements into a structure from the Materials Project or the Crystallography Open Database and relaxing it with the learned potential PET-OMat"}, "values": {"electronic_permittivity": 5.4, "refractive_index": 2.32, "principal_refractive_indices": [2.243, 2.243, 2.479], "birefringence": 0.236, "reflectance_below_the_gap": 0.159, "electronic_polarisability_Å3_per_formula_unit": 26.3, "electronic_permittivity_tensor": [[5.03, 0, 0], [0, 5.03, 0], [0, 0, 6.14]], "born_charges_e": [{"site": "Sr", "mean": 2.57, "tensor": [[2.9, 0, 0], [0, 2.9, 0], [0, 0, 1.91]]}, {"site": "Ga", "mean": 2.77, "tensor": [[2.19, 0, 0], [0, 2.19, 0], [0, 0, 3.94]]}, {"site": "Al", "mean": 2.25, "tensor": [[1.9, 0, 0], [0, 1.9, 0], [0, 0, 2.93]]}, {"site": "Se", "mean": -1.9, "tensor": [[-1.75, 0.27, -0.29], [0.27, -1.75, 0.29], [-0.21, 0.21, -2.2]]}]}, "ground_state": {"method": "r²SCAN+rVV10", "program": "dft", "energy_above_hull_meV_per_atom": 8, "magnetic_order": "none"}, "run_times": {"this_property": ["HSE06 single point (14 atoms, 3×3×3 k-mesh): 20 s on 16 vCPUs (AMD EPYC).", "HSE06 DFPT permittivity and Born charges with their ground state (14 atoms, 3×3×3 k-mesh, further k-points of its own for the field's response): 1.7 min on 32 vCPUs (AMD EPYC).", "Together these used 59 vCPU-minutes."]}}